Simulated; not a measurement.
{"formula": "Y2SeS2", "space_group": "Immm", "property": "effective masses", "method": {"name": "r²SCAN+rVV10 without spin–orbit coupling or phonons, as the bare bands' conductivity masses, averaged over each edge's carriers at 300 K", "program": "The DFT code and BoltzTraP2 26.3.1", "known_error": "In our tests against HSE06 with spin–orbit coupling, r²SCAN's mean masses were 8% off for the electrons of 12 semiconductors and 13% off for the holes of nine, which were mostly too light."}, "notes": ["A carrier's mass is the harmonic mean over directions.", "The distance to the next band is the least at one k-point, among the states within 0.1 eV of the edge.", "Coordinates of k are in the reciprocal axes of the conventional cell.", "The remaining notes are on the crystal's structure and ground state.", "The gap in r²SCAN+rVV10 is typically 20 to 30% too narrow, by our tests."], "structure": {"cell": {"a": 4.02, "b": 5.37, "c": 12.638}, "sites": [["Y", "4i", 0, 0, 0.1608], ["Se", "2b", 0, 0.5, 0.5], ["S", "4j", 0.5, 0, 0.306]], "relaxed_in": "r²SCAN+rVV10", "starting_structure": "a calculated one, made by putting other elements into a structure from the Materials Project or the Crystallography Open Database and relaxing it with the learned potential PET-OMat"}, "values": {"electron_mass_mₑ": 0.48, "electron_masses_by_direction_mₑ": {"along a": 0.25, "along c": 0.6, "along b": 1.5}, "electron_density_of_states_mass_mₑ": 0.59, "effective_density_of_conduction_states_at_300_K_per_cm3": 1.1e+19, "conduction_bottom_at": "zone-boundary point k = (0, 0, 1)", "distance_to_the_next_conduction_band_eV": 1.09, "hole_mass_mₑ": 0.75, "hole_masses_by_direction_mₑ": {"along c": 0.41, "along a": 0.95, "along b": 2.0}, "hole_density_of_states_mass_mₑ": 1.5, "effective_density_of_valence_states_at_300_K_per_cm3": 4.5e+19, "valence_top_at": "zone-boundary point k = (0, 0.5, 0.5)", "distance_to_the_next_valence_band_eV": 0.1}, "ground_state": {"method": "r²SCAN+rVV10", "program": "dft", "energy_above_hull_meV_per_atom": 14, "magnetic_order": "none"}, "run_times": {"this_property": ["r²SCAN+rVV10 single point with band energies, 2 runs (5 atoms, 72 k-points): 7 s (bands at 6 k-points) and 9 s (bands at 77 k-points) on 4 vCPUs (AMD EPYC).", "r²SCAN+rVV10 single point with band energies, 4 runs (5 atoms, 72 k-points): from 6 s to 8 s (both of those: bands at 320 k-points) on 16 vCPUs (AMD EPYC), summing to 29 s.", "BoltzTraP2, band interpolation and Boltzmann transport (5 atoms, 4 bands, 579 irreducible k-points): 50 s on 4 vCPUs (AMD EPYC).", "Together these used 12 vCPU-minutes."]}}